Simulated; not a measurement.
{"formula": "Y3Ag4Ga2", "space_group": "C2/m", "property": "electric field gradients and quadrupole couplings", "method": {"name": "r²SCAN", "program": "dft", "known_error": "In our tests on 74 crystals, 83 quadrupole couplings of various elements lay typically 10% from the measured ones, and within 25% four times in five, though small ones can be far off."}, "notes": ["The gradients are for atoms at rest. Vzz is the tensor's principal value of largest size. A coupling is the size of eQVzz/h, for the isotope's tabulated quadrupole moment Q (Stone, IAEA, INDC(NDS)-0833, 2021). A site's number counts its element's sites in the structure's order."], "caution": "Some of these results are doubtful; see the notes after them.", "values": {"sites": {"Y1": {"Vzz_1e21_V_per_m2": 2.64, "asymmetry": 0.93}, "Y2": {"Vzz_1e21_V_per_m2": -1.89, "asymmetry": 0.12}, "Ag1": {"Vzz_1e21_V_per_m2": 12.4, "asymmetry": 0.22}, "Ag2": {"Vzz_1e21_V_per_m2": 13.5, "asymmetry": 0.4}, "Ga": {"Vzz_1e21_V_per_m2": 9.97, "asymmetry": 0.1, "Vzz_axis": "at 83° to its shortest bond (to Ag)", "isotope": "69Ga", "quadrupole_coupling_size_MHz": 41.2, "highest_NQR_line_MHz": 20.6}}}, "structure": {"cell": {"a": 10.691, "b": 4.569, "c": 8.72, "beta": 114.84}, "sites": [["Y", "2a", 0, 0, 0], ["Y", "4i", 0.3422, 0, 0.3262], ["Ag", "4i", 0.0762, 0, 0.4028], ["Ag", "4i", 0.2873, 0, 0.9428], ["Ga", "4i", 0.3771, 0, 0.7079]], "relaxed_in": "r²SCAN", "starting_structure": "a calculated one from the Alexandria database"}, "ground_state": {"method": "r²SCAN", "program": "dft", "energy_above_hull_meV_per_atom": 50, "magnetic_order": "none"}, "notes_on_the_results": {"notes": ["By Löwdin's projections, Ga's p orbital along the axis of Vzz holds 0.85 electrons, and the two across it 1.02 each on average. These counts move charge from anions to cations, so they compare only between sites with like neighbours, and to about 0.03 electron. In our tests an imbalance of under 0.2 electron followed the gradient poorly.", "At Y1, Y2, Ag1 and Ag2, a coarser mesh of k-points may change the gradient by up to a quarter, or by 0.04 × 10²¹ V/m² where it is small.", "Where the asymmetry is near 1, Vzz's sign and axis say little."]}, "run_times": {"this_property": ["r²SCAN single point with electric field gradients, 2 runs (9 atoms): 20 s (960 k-points) and 40 s (2,160 k-points) on 16 vCPUs (AMD EPYC).", "r²SCAN single point (9 atoms, 450 k-points): 17 s on 16 vCPUs (AMD EPYC).", "Together these used 21 vCPU-minutes."]}}